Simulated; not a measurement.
{"formula": "BaTi11O20", "space_group": "P-1", "property": "band gap and magnetic moments under pressure", "method": {"name": "r²SCAN+U (U = 1.4 eV on Ti), from cells of slightly less and more volume with the shape and atoms relaxed, at 0 K", "program": "dft", "known_error": "In our tests of r²SCAN on nine mostly stiff crystals without moments, the gap's dE/d ln V was on average 1.0 eV from the measured one and its dE/dP 7 meV per GPa, though a soft crystal's error per GPa can be many times that, and those tests say nothing of a magnet's slopes."}, "notes": ["The remaining notes are on the crystal's structure and ground state.", "r²SCAN+U can choose the wrong magnetic order, or give one to a crystal that really has none.", "A U can give moments to a compound with one d electron that really has none, as it does the metal SrVO₃, and VO₂, whose ions really pair."], "values": {"gap_slope_with_pressure_meV_per_GPa": -27.2, "gap_slope_with_log_volume_eV": 4.25, "least_direct_gap_slope_with_log_volume_eV": null, "log_moment_slope_with_log_volume": 0.29, "hydrostatic_bulk_modulus_GPa": 156}, "structure": {"cell": {"a": 7.234, "b": 7.737, "c": 13.268, "alpha": 90.56, "beta": 92.77, "gamma": 103.36}, "sites": [["Ba", "2i", 0.0235, 0.2052, 0.2392], ["Ti", "2i", 0.1369, 0.3572, 0.7149], ["Ti", "2i", 0.1779, 0.5734, 0.0714], ["Ti", "2i", 0.183, 0.2847, 0.918], ["Ti", "2i", 0.1768, 0.4244, 0.4881], ["Ti", "2i", 0.1914, 0.0625, 0.5673], ["Ti", "2i", 0.1854, 0.9267, 1.0019], ["Ti", "2i", 0.1996, 0.8072, 0.4199], ["Ti", "2i", 0.4665, 0.5706, 0.2919], ["Ti", "2i", 0.4834, 0.7749, 0.6304], ["Ti", "2i", 0.4894, 0.7029, 0.8748], ["Ti", "2i", 0.492, 0.0635, 0.7941], ["O", "2i", -0.0048, 0.6008, 0.1728], ["O", "2i", 0.0058, 0.1231, 0.6685], ["O", "2i", -0.0047, 0.1655, 0.4728], ["O", "2i", -0.0034, 0.6774, 0.9734], ["O", "2i", 0.0035, 0.5512, 0.3971], ["O", "2i", 0.0287, 0.0465, 0.9061], ["O", "2i", 0.3163, 0.3209, 0.6004], ["O", "2i", 0.3218, 0.6759, 0.5158], ["O", "2i", 0.3215, 0.9588, 0.6666], ["O", "2i", 0.325, 0.5343, 0.9527], ["O", "2i", 0.3334, 0.1858, 0.0273], ["O", "2i", 0.3386, 0.8258, 0.1003], ["O", "2i", 0.3361, 0.8842, 0.8757], ["O", "2i", 0.3358, 0.2551, 0.7971], ["O", "2i", 0.3269, 0.393, 0.3738], ["O", "2i", 0.3326, 0.0516, 0.45], ["O", "2i", 0.3446, 0.4583, 0.1697], ["O", "2i", 0.3428, 0.5834, 0.7344], ["O", "2i", 0.3584, 0.7644, 0.3042], ["O", "2i", 0.386, 0.1238, 0.2348]], "relaxed_in": "r²SCAN+U (U = 1.4 eV on Ti)", "starting_structure": "a guess, made by putting other elements into another crystal's structure, and relaxing or resizing it with learned potentials"}, "ground_state": {"method": "r²SCAN+U", "program": "dft", "energy_above_hull_meV_per_atom": 0, "band_gap_eV": 0.64, "magnetic_order": "antiferromagnetic"}, "notes_on_the_results": {"notes": ["With 2% less and more volume (steps of 0.02 in ln V), and the shape and atoms relaxed, in the same magnetic order, the pressure changes by +3.26 and −2.98 GPa, which is a bulk modulus of 156 GPa. Each 1% of volume changes a by 0.41%, b by 0.33% and c by 0.28%, and the angles too.", "The r²SCAN+U gap changes by −87 meV when squeezed and by +82 meV when stretched, so dE/d ln V is 4.25 eV and dE/dP is −27.2 meV per GPa.", "The least direct gap is given no slope, since the cell folds the bands of a smaller one.", "The integral of the spin density's size, which is 0.19 μB per atom, changes by −0.66% when squeezed and by +0.50% when stretched, so d ln m/d ln V is 0.29."]}, "run_times": {"this_property": ["r²SCAN+U relaxation in a fixed cell, 9 runs (128 atoms, 36 k-points, spin-polarised): from 7.6 min (4 steps) to 16 min (11 steps) on 32 vCPUs (AMD EPYC), summing to 1.9 h.", "r²SCAN+U single point with band energies, 3 runs (128 atoms, 36 k-points, spin-polarised): from 7.2 min (bands at 22 k-points) to 8.0 min (bands at 21 k-points) on 16 vCPUs (AMD EPYC), summing to 23 min.", "Together these used 68 vCPU-hours."]}}